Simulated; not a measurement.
{"formula": "Ti6VBi", "space_group": "Amm2", "property": "plasma frequency and Fermi velocity", "method": {"name": "r²SCAN", "program": "The DFT code and BoltzTraP2 26.3.1", "known_error": "In our tests on 28 metals, its plasma frequencies missed the measured ones by 13% in the median and were mostly too high, most of all in the magnets Fe and FeSn, at 1.7 and 2.6 times the measured."}, "notes": ["BoltzTraP2 interpolated the bands from 878 irreducible k-points. The sums over the Fermi surface are at 300 K, without spin–orbit coupling. The plasma frequency is Drude's, unscreened. All electrons are taken to have one mean free path λ, which isn't calculated. Correlations that make electrons heavier are left out.", "These are the figures of the magnetic order that is given, and can change much with that order.", "The remaining notes are on the crystal's structure and ground state.", "r²SCAN can give a metal moments that are too large, or that the real one lacks, and can choose the wrong order."], "values": {"plasma_frequency_eV": 1.2, "rms_fermi_velocity_1e5_m_per_s": 1.32, "resistivity_times_mean_free_path_1e-16_ohm_m2": 50.7, "lowest_plasma_frequency_eV": 1.15, "highest_plasma_frequency_eV": 1.27, "resistivity_times_mean_free_path_along_best_axis_1e-16_ohm_m2": 45.7, "resistivity_times_mean_free_path_along_worst_axis_1e-16_ohm_m2": 59.7}, "structure": {"cell": {"a": 4.657, "b": 6.501, "c": 9.512}, "sites": [["Ti", "2a", 0, 0, 0], ["Ti", "2b", 0.5, 0, 0.2416], ["Ti", "4d", 0, 0.2291, 0.2444], ["Ti", "4e", 0.5, 0.2291, 0.5023], ["V", "2a", 0, 0, 0.4879], ["Bi", "2b", 0.5, 0, 0.7627]], "relaxed_in": "r²SCAN", "starting_structure": "a calculated one from the Alexandria database"}, "ground_state": {"method": "r²SCAN", "program": "dft", "energy_above_hull_meV_per_atom": 53, "magnetic_order": "antiferromagnetic"}, "notes_on_the_results": {"notes": ["The plasma frequency is 1.27 eV along b, 1.17 along a and 1.15 along c, with a root mean square of 1.20. On their own k-mesh, these sums have 0.57 states per eV and atom at the Fermi level.", "The resistivity times λ is 45.7 × 10⁻¹⁶ Ω m² along b, 48.6 along a and 59.7 along c, with a harmonic mean of 50.7."]}, "run_times": {"this_property": ["r²SCAN single point with band energies, 8 runs (16 atoms, 320 k-points, spin-polarised): from 46 s (bands at 132 k-points) to 4.6 min (bands at 320 k-points) on 16 vCPUs, summing to 21 min.", "BoltzTraP2, band interpolation and Boltzmann transport, 4 runs (16 atoms, 22 bands): from 5 s (60 irreducible k-points) to 13 s (878 irreducible k-points) on 4 vCPUs (AMD EPYC), summing to 30 s.", "Together these used 5.6 vCPU-hours."]}}